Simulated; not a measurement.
{"formula": "MnSnF6", "space_group": "R-3", "property": "Bader charges", "method": {"name": "r²SCAN+U (U = 1.7 eV on Mn), with Bader's analysis of the density", "program": "our DFT code", "known_error": "In our tests on over 100 crystals, our DFT code's and VASP's mean charges of an element differed by 0.01 e in the median, and by about 0.3 e at most, in perchlorates, where our DFT code's match a calculation with all the electrons."}, "notes": ["A Bader charge is not an oxidation state: in a salt it's usually smaller, and in an alloy it also counts how the atoms share the space.", "Our own script averages the atoms' charges, and gives any maximum of the density on a bond between two like atoms of a non-metal or metalloid to those atoms.", "The values leave out spin–orbit coupling.", "The remaining notes are on the crystal's structure and ground state.", "In our tests on five chlorides and bromides, the gap in r²SCAN with a U was up to 1.5 eV too narrow. We have tested no fluoride, whose gap may be several eV too narrow.", "r²SCAN+U can choose the wrong magnetic order, or give one to a crystal that really has none."], "values": {"mean_charges_e": {"Mn": 1.71, "Sn": 2.86, "F": -0.76}, "mean_basin_volumes_Å3": {"Mn": 9.9, "Sn": 9.3, "F": 15.9}}, "structure": {"cell": {"a": 5.286, "c": 14.329}, "sites": [["Mn", "3a", 0, 0, 0], ["Sn", "3b", 0, 0, 0.5], ["F", "18f", 0.012, 0.3836, 0.2467]], "relaxed_in": "r²SCAN+U (U = 1.7 eV on Mn)", "starting_structure": "a calculated one from the Materials Project"}, "ground_state": {"method": "r²SCAN+U", "program": "our DFT code", "energy_above_hull_meV_per_atom": 0, "magnetic_order": "antiferromagnetic"}, "run_times": {"this_property": ["Our DFT code, r²SCAN+U single point with Bader charges (16 atoms, 200 k-points, spin-polarised): 33 s on 16 vCPUs (AMD EPYC)."]}}